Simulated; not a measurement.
{"material": "amorphous Lu₀.₆Ga₀.₄O₁.₅ on 4H-SiC", "family": "amorphous insulators on GaN and silicon carbide", "design": {"channel": "4H-SiC", "host": "Lu", "guest": "Ga", "share": 0.4, "nitrogen": 0}, "what": "one cell of amorphous Lu₀.₆Ga₀.₄O₁.₅", "formula": "Ga17Lu25O63", "method": "Quenched from the melt with the learned potential PET-MAD, which also gave the vibrations, and relaxed with its cell in r²SCAN (our DFT code). The gap with vibrations is from one snapshot, so its difference from the gap at rest is noisy. A gap is at Γ. It passes over one filled level for every 20 anions, and up to as many empty ones that are spread over fewer than ten atoms. The optical permittivity is from r²SCAN in VASP.", "check_against_measurements": {"summary": "Barriers for holes were compared with 18 photoemission values from three groups, mostly of simple oxides on GaN. A change of insulator within one group's values was 0.63 eV off, against 1.03 eV for predicting no change, but among the metal oxides alone it was hardly better than predicting no change. Barriers for electrons failed the same check (1.6 eV off, no better than no change), and oxynitrides, the interface's own dipole and the other properties are unchecked.", "properties": {"barrier for holes": {"bar": "missed, with an error in a change of 0.63 eV, where 0.5 was allowed and predicting no change gives 1.03", "least_change_taken_as_resolved": "0.65 eV"}}, "failed": {"barrier for electrons": "an error in a change of 1.63 eV, against a bar of 0.50 and 1.60 for predicting no change"}}, "known_limit": "Against 12 measured cases on GaN and SiC, ten of this method's conduction edges were within about 0.8 eV, as often high as low. MgO's was about 3 eV too low, and that of an oxide of Al and Ti 1.5 eV too high. So a change in the barrier for electrons between insulators was no better than predicting none.", "caveats": ["By our own rule, a cell is partly crystallised if its cations' strongest Bragg peak is over half a perfect crystal's. Glassy ones have 0.15 to 0.4 of it, and some lie between.", "The hybrid's gaps of these glasses can miss those of real films by about 2 eV either way. Silica's is 9.9 eV against a measured 8.9 (Afanas'ev and Stesmans, 2000), and MgO's barriers on GaN are 2.3 eV for holes and 0.1 for electrons, against a measured 1.2 and 2.8 (Supardan and colleagues, 2019)."], "quench_ps": 15.0, "partly_crystallised": false, "density_g_cm3": 7.849, "optical_permittivity_zz": 3.558, "gap_ev": {"r2scan": 3.479, "hse06": 4.69, "dielectric_dependent_pbe0": 5.731, "dielectric_dependent_pbe0_with_vibrations": 5.479}, "cations": {"Ga": {"anions_around": 4.353, "median_bond_angstrom": 1.865}, "Lu": {"anions_around": 6.6, "median_bond_angstrom": 2.245}}, "largest_force_left_ev_angstrom": 0.02, "structure_from_learned_potential": {"lattice_angstrom": [[11.172, 0.0, 0.0], [0.0, 11.172, 0.0], [0.0, 0.0, 11.172]], "sites_fractional": [["Lu", 0.5795, 0.3589, 0.6669], ["O", 0.2664, 0.5324, 0.2296], ["Lu", 0.2548, 0.3185, 0.3851], ["Lu", 0.6083, 0.6607, 0.6986], ["Ga", 0.6434, 0.1262, 0.156], ["Lu", 0.8751, 0.5069, 0.7035], ["O", 0.0296, 0.6318, 0.7248], ["Lu", 0.0419, 0.0518, 0.5574], ["Lu", 0.7599, 0.838, 0.5489], ["O", 0.0022, 0.9012, 0.9519], ["Lu", 0.1291, 0.513, 0.8464], ["O", 0.7958, 0.6953, 0.6815], ["O", 0.6958, 0.1746, 0.5035], ["O", 0.4404, 0.2611, 0.5633], ["O", 0.6757, 0.1479, 0.9991], ["O", 0.0672, 0.1483, 0.9548], ["O", 0.3512, 0.9858, 0.351], ["Ga", 0.2859, 0.008, 0.4976], ["O", 0.6389, 0.6845, 0.4847], ["O", 0.6907, 0.5054, 0.7845], ["Lu", 0.1763, 0.0014, 0.2636], ["Lu", 0.2964, 0.2188, 0.6898], ["O", 0.1034, 0.153, 0.7122], ["Ga", 0.2807, 0.6037, 0.0868], ["Ga", 0.3507, 0.8912, 0.0116], ["O", 0.465, 0.3252, 0.8197], ["Lu", 0.8963, 0.8099, 0.8092], ["O", 0.6157, 0.7977, 0.2072], ["O", 0.7664, 0.8974, 0.9918], ["O", 0.9817, 0.3931, 0.8229], ["O", 0.635, 0.4015, 0.4726], ["O", 0.4867, 0.5289, 0.6298], ["Lu", 0.7388, 0.6578, 0.3207], ["O", 0.0772, 0.372, 0.3512], ["Ga", 0.9944, 0.5063, 0.3944], ["O", 0.9284, 0.2488, 0.1294], ["Lu", 0.2362, 0.2068, 0.0403], ["Lu", 0.5063, 0.3862, 0.1547], ["Ga", 0.752, 0.8798, 0.1592], ["O", 0.3732, 0.7474, 0.0921], ["O", 0.856, 0.0119, 0.5552], ["O", 0.2515, 0.9989, 0.0841], ["Ga", 0.3156, 0.5302, 0.6363], ["Ga", 0.9451, 0.8197, 0.3262], ["O", 0.0021, 0.0802, 0.3547], ["Ga", 0.4995, 0.964, 0.6647], ["O", 0.8547, 0.2734, 0.3553], ["O", 0.8577, 0.75, 0.1879], ["Ga", 0.0125, 0.2342, 0.2758], ["O", 0.9175, 0.7454, 0.4683], ["O", 0.3039, 0.1268, 0.867], ["O", 0.2331, 0.4052, 0.704], ["O", 0.692, 0.4912, 0.058], ["Lu", 0.0071, 0.7483, 0.0627], ["Lu", 0.8053, 0.3804, 0.1823], ["O", 0.105, 0.6305, 0.4166], ["O", 0.5859, 0.0577, 0.2941], ["O", 0.4308, 0.3542, 0.3205], ["Lu", 0.8807, 0.0862, 0.0077], ["Lu", 0.5445, 0.2246, 0.405], ["Lu", 0.5067, 0.8734, 0.3566], ["O", 0.0373, 0.8998, 0.6999], ["O", 0.8729, 0.5267, 0.2832], ["O", 0.2306, 0.3842, 0.9579], ["Lu", 0.8003, 0.0773, 0.3755], ["Ga", 0.3362, 0.7475, 0.7697], ["O", 0.3968, 0.7104, 0.3797], ["O", 0.2656, 0.8482, 0.8739], ["O", 0.8851, 0.6527, 0.9315], ["O", 0.2689, 0.695, 0.6282], ["O", 0.6489, 0.2793, 0.2251], ["Lu", 0.4995, 0.5361, 0.4266], ["O", 0.775, 0.3127, 0.6648], ["Ga", 0.374, 0.4365, 0.8953], ["Ga", 0.7888, 0.3362, 0.4959], ["O", 0.1482, 0.9151, 0.4749], ["Ga", 0.0046, 0.233, 0.8213], ["O", 0.1427, 0.6286, 0.0065], ["Ga", 0.74, 0.5759, 0.9288], ["O", 0.3402, 0.0051, 0.6486], ["O", 0.3056, 0.4923, 0.472], ["O", 0.2157, 0.1625, 0.4992], ["Lu", 0.7477, 0.111, 0.6845], ["O", 0.3332, 0.5845, 0.8199], ["O", 0.564, 0.0975, 0.7394], ["Lu", 0.4959, 0.1462, 0.9156], ["O", 0.0693, 0.8456, 0.2259], ["O", 0.8992, 0.4654, 0.523], ["O", 0.7957, 0.0394, 0.1802], ["O", 0.8716, 0.1341, 0.8233], ["Lu", 0.087, 0.7468, 0.5795], ["O", 0.7827, 0.8813, 0.3539], ["O", 0.4251, 0.518, 0.0341], ["Ga", 0.2601, 0.6202, 0.3668], ["O", 0.6217, 0.7034, 0.9136], ["O", 0.18, 0.1973, 0.2309], ["Ga", 0.6342, 0.8757, 0.8933], ["O", 0.4295, 0.2358, 0.0724], ["O", 0.5787, 0.9291, 0.5255], ["O", 0.5869, 0.5565, 0.2539], ["Lu", 0.1428, 0.9979, 0.8477], ["O", 0.4883, 0.8118, 0.7402], ["O", 0.5022, 0.9478, 0.9659], ["Lu", 0.5462, 0.6618, 0.0911], ["O", 0.7241, 0.907, 0.7518]]}, "structure_after_r2scan": {"lattice_angstrom": [[11.407, -0.355, 0.019], [-0.355, 10.76, 0.002], [0.019, 0.002, 11.332]], "sites_fractional": [["Lu", 0.5782, 0.3505, 0.6633], ["O", 0.2578, 0.5078, 0.2331], ["Lu", 0.2545, 0.3218, 0.3709], ["Lu", 0.6083, 0.6611, 0.722], ["Ga", 0.65, 0.1219, 0.1562], ["Lu", 0.867, 0.5003, 0.7085], ["O", 0.0219, 0.6423, 0.7299], ["Lu", 0.043, 0.0453, 0.5518], ["Lu", 0.7642, 0.8318, 0.5447], ["O", 0.9992, 0.9013, 0.9464], ["Lu", 0.1313, 0.5272, 0.8381], ["O", 0.7898, 0.6846, 0.6713], ["O", 0.6851, 0.1805, 0.5022], ["O", 0.4412, 0.2488, 0.5658], ["O", 0.6656, 0.156, 0.0025], ["O", 0.0712, 0.1513, 0.9473], ["O", 0.3796, 0.0145, 0.368], ["Ga", 0.2949, 0.0192, 0.5035], ["O", 0.6332, 0.6997, 0.4591], ["O", 0.6837, 0.4988, 0.797], ["Lu", 0.1976, 0.9939, 0.2694], ["Lu", 0.2972, 0.2242, 0.6922], ["O", 0.1046, 0.1535, 0.7071], ["Ga", 0.261, 0.561, 0.0808], ["Ga", 0.3399, 0.8817, 0.012], ["O", 0.4542, 0.3266, 0.8131], ["Lu", 0.8983, 0.8026, 0.8015], ["O", 0.6143, 0.8066, 0.2038], ["O", 0.7617, 0.9097, 0.9884], ["O", 0.988, 0.3957, 0.816], ["O", 0.6389, 0.415, 0.4764], ["O", 0.4889, 0.5324, 0.6301], ["Lu", 0.7363, 0.6599, 0.3039], ["O", 0.075, 0.3631, 0.3549], ["Ga", 0.9931, 0.499, 0.3937], ["O", 0.9409, 0.2473, 0.1294], ["Lu", 0.2363, 0.2062, 0.0407], ["Lu", 0.5231, 0.3846, 0.155], ["Ga", 0.7519, 0.8831, 0.1507], ["O", 0.3458, 0.7323, 0.0911], ["O", 0.8544, 0.0237, 0.5553], ["O", 0.2615, 0.9977, 0.0911], ["Ga", 0.3226, 0.5325, 0.6335], ["Ga", 0.9489, 0.8596, 0.3256], ["O", 0.9939, 0.0544, 0.3493], ["Ga", 0.5016, 0.9718, 0.6639], ["O", 0.8583, 0.2693, 0.3569], ["O", 0.8563, 0.7622, 0.1799], ["Ga", 0.0123, 0.2208, 0.275], ["O", 0.937, 0.7828, 0.4714], ["O", 0.2992, 0.1282, 0.8681], ["O", 0.2338, 0.4088, 0.7096], ["O", 0.7013, 0.4715, 0.0687], ["Lu", 0.0048, 0.7473, 0.063], ["Lu", 0.8162, 0.3717, 0.1853], ["O", 0.1097, 0.6251, 0.4181], ["O", 0.5979, 0.0467, 0.2944], ["O", 0.4372, 0.3476, 0.3212], ["Lu", 0.8888, 0.0847, 0.0038], ["Lu", 0.529, 0.202, 0.4025], ["Lu", 0.5223, 0.8667, 0.3677], ["O", 0.0402, 0.9014, 0.6928], ["O", 0.8747, 0.5294, 0.2865], ["O", 0.2333, 0.4042, 0.9719], ["Lu", 0.7861, 0.0779, 0.3794], ["Ga", 0.338, 0.7566, 0.7696], ["O", 0.3931, 0.7131, 0.3697], ["O", 0.2576, 0.8471, 0.8726], ["O", 0.8738, 0.653, 0.9312], ["O", 0.2681, 0.695, 0.633], ["O", 0.6532, 0.2749, 0.235], ["Lu", 0.5024, 0.5344, 0.4244], ["O", 0.7709, 0.3165, 0.6651], ["Ga", 0.3781, 0.4416, 0.8951], ["Ga", 0.7818, 0.3397, 0.4922], ["O", 0.163, 0.9156, 0.4698], ["Ga", 0.0107, 0.2325, 0.8143], ["O", 0.1273, 0.6168, 0.0119], ["Ga", 0.7295, 0.5691, 0.9422], ["O", 0.3438, 0.002, 0.6532], ["O", 0.3094, 0.4912, 0.472], ["O", 0.2142, 0.1671, 0.4974], ["Lu", 0.7497, 0.1117, 0.6846], ["O", 0.3409, 0.593, 0.8255], ["O", 0.5701, 0.1071, 0.7451], ["Lu", 0.4917, 0.1469, 0.9187], ["O", 0.0726, 0.847, 0.2226], ["O", 0.903, 0.4657, 0.5262], ["O", 0.7991, 0.048, 0.1791], ["O", 0.8713, 0.1354, 0.8237], ["Lu", 0.0921, 0.7455, 0.5744], ["O", 0.7806, 0.8769, 0.3531], ["O", 0.4318, 0.5085, 0.0376], ["Ga", 0.2588, 0.6138, 0.3609], ["O", 0.615, 0.6989, 0.9243], ["O", 0.176, 0.1884, 0.229], ["Ga", 0.6312, 0.8793, 0.8946], ["O", 0.4233, 0.2395, 0.0669], ["O", 0.5893, 0.9384, 0.5339], ["O", 0.5745, 0.5645, 0.2457], ["Lu", 0.1412, 0.9963, 0.8399], ["O", 0.491, 0.8179, 0.7455], ["O", 0.496, 0.939, 0.9681], ["Lu", 0.5186, 0.6787, 0.0945], ["O", 0.7224, 0.8946, 0.7533]]}, "run_times": ["r²SCAN and HSE06 on the channel's crystal in our DFT code (8 atoms): 8 s on 16 vCPUs (Intel Xeon).", "melt, quench and vibrations of the glass with PET-MAD, 6 runs (105 atoms): 1,722 to 3,261 s each on 4 vCPUs (AMD EPYC).", "r²SCAN relaxation of the glass in our DFT code, 6 runs (105 atoms): 235 to 914 s each on 16 vCPUs (Intel Xeon).", "levels of the glass in our DFT code, once with HSE06 and twice with dielectric-dependent PBE0, 6 runs (105 atoms): 415 to 1,125 s each on 16 vCPUs (AMD EPYC, Intel Xeon).", "melt and quench of the insulator on the channel with PET-MAD, 10 runs (280 atoms): 706 to 1,774 s each on 16 vCPUs (AMD EPYC, Intel Xeon).", "r²SCAN relaxation of the stack in our DFT code, 10 runs (376 atoms): 276 to 804 s each on 16 vCPUs (Intel Xeon)."]}